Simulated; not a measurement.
{"property": "formation energy and charge levels of a defect in a 2D semiconductor or insulator", "host": "monolayer HfS₂ (1T)", "formula": "HfS2", "defect": "Co on a site of S", "symbol": "Co_S", "series": ["Atoms on a site of S, in monolayer HfS₂, with what is put in changing", "Monolayers with Co on the site of an anion, with the host changing"], "method": "Plane-wave PAW DFT in our DFT code, on a free-standing monolayer that repeats only in its plane, with no symmetry and no vibrations. r²SCAN+rVV10 made 82 rough relaxations in a cell of 36 sites at one k-point, from different sites, remade bonds, random moves and net spins, and from the lowest neutral shapes among 120 relaxations in a learned potential. The search had no starts from the learned potential PET-MAD. In 3,051 other cases its starts gave a neutral form over 0.1 eV (4% of a typical gap) below the other first starts' in 1.0%, and such a form of another defect in 2.4%. That test covered only neutral states. r²SCAN+rVV10 relaxed the lowest few at each charge in the main cell of 108 sites at Γ, and HSE06, which has no dispersion here, relaxed the lowest few of those, and each charge's shape at the next. r²SCAN+rVV10 also tried HSE06's lowest. rev-vdW-DF2 relaxed only r²SCAN+rVV10's lowest, or failing that HSE06's. Each of these three functionals has its own lattice, which is held. Forces were brought under 0.025 eV/Å. The charges from −2 to +2 were tried. The screened hybrid is a single point on HSE06's structure. It is r²SCAN with a share of exact exchange that follows the sheet's calculated screening, from 10% at short range to 100% at long range. Spin–orbit coupling is only in the values that name it, which are single points with any moment along the normal. Each listed charge's lowest state in the main cell was tested by our DFT code's search for lower electronic states. A charged cell is corrected to a lone defect by our own form of the dielectric-slab correction (after Komsa and others, Phys. Rev. X 4, 031044), with r²SCAN+rVV10's static polarisabilities and the far atoms' potentials.", "lab_check_and_known_error": "This kind missed its lab check for levels, sites and ionisation energies, and passed it for the type of doping. The levels were measured by tunnelling in Mo and W dichalcogenides on substrates, while these sheets are free, and are themselves uncertain by 0.1 to 0.35 eV. With spin–orbit shifts added, HSE06's one-electron levels missed 21 measured depths by 0.30 eV on average (14% of the gap, against a mark of 10%), mostly by being shallower, and ordered 87% of clearly different pairs rightly. Its charge transition levels missed 12 by 0.29 eV (15%), the screened hybrid's by 0.27 (14%), and both ordered only 55% rightly. HSE06 had the measured type of doping in 24 of 26 cases, and the site, shape or spin in 10 of 14, some of them measured on thicker crystals, and two hosts' ionisation energies missed by 3% on average. Before doubtful measurements were set aside those were 25 of 29, 10 of 15 and, for three hosts, 6%. No formation energy was checked against a measurement. In r²SCAN+rVV10, and mostly in Mo and W dichalcogenides, a cell about twice as large moved formation energies and levels by 0.02 eV on average (under 1% of the mean energy or gap), though a shallow carrier's can move by 0.2. In that functional VASP repeated 49 formation energies to 0.02 eV on average (0.7% of their mean size), and 99 levels to under 0.01 eV (0.3% of the gap). In 59 cases from across this kind, a search with three times the starts found an HSE06 state that was over 0.1 eV lower (4% of a typical gap) at 10 of 195 charges, by up to 0.85 eV, though at none in a Mo or W dichalcogenide.", "definitions": "A defect counts as named while its guests stay near their sites and no other atom leaves its own by most of a bond. Other defects of the same atoms, such as swaps, weren't searched in full. Charge transition levels are thermodynamic, between the lowest shapes and spins found at each charge, and include the weakly screened energy of charging a sheet in vacuum. Of the band gaps, only the screened hybrid's and G₀W₀'s have that energy too, so a level just beyond another method's edge (a negative depth) can be inside a free sheet's gap. The screened hybrid's depths can be a few tenths of an eV too large, as its gap is mostly wider than G₀W₀'s and lacks spin–orbit coupling. A substrate or a dielectric would narrow the gap, and make donors and acceptors shallower. A carrier spreads over the cell if its mean weight on the outer half of the atoms is over 60% of that on all. A charge that is only such a carrier isn't counted, and a method that doesn't hold a charge has no value for its levels. A defect that is positive at mid-gap acts as a donor, and one that is negative as an acceptor, while a neutral one may still be a deep trap. There two charges are given where a level lies within 0.1 eV, and a neutral defect's spread carrier counts as given up. The screening length is 2π times the in-plane polarisability. One-electron levels are Kohn–Sham eigenvalues above that method's valence band, aligned by the far atoms with no charge correction. They're among the ten bands on either side of the last filled one, less those that spread over the cell. Without spin or spin–orbit coupling each holds two electrons. HSE06's solid reservoirs have r²SCAN+rVV10's cells, which are scaled to its own minimum unless they hold layers, chains or molecules. In a limit that is rich in one of the host's elements, the monolayer sets the other's, and no further compound is considered. A method in which the monolayer is unstable against its elements has no such limits. Heights count from the bent sheet, and nearest atoms are in Å from the defect's middle, with z along the normal. Moments are Hirshfeld's. A small v is a vacancy.", "notes": ["The functionals differ over magnetic metals, and HSE06 suits them least, so formation energies from metallic Co are less sure, though the levels don't rest on that. In HSE06, r²SCAN+rVV10 and rev-vdW-DF2 that metal has 2.0, 1.7 and 1.6 μB, and a cohesion of 3.2, 4.9 and 5.2 eV an atom.", "In r²SCAN+rVV10 neutral Co_S is metastable, since the same atoms are lower as another defect, which is described at the end. No barrier between them was calculated, and no other neutral value is of that form.", "Co_S(0) has another spin within 0.05 eV in HSE06, so its spin is undecided.", "Co_S(0) has opposed moments in HSE06, which favours them, so it may be a broken-symmetry stand-in for the true spin state. Its largest moment is 2.0 μB there, and 2.0 in r²SCAN+rVV10.", "Co_S(-1) has opposed moments in HSE06, which favours them, so it may be a broken-symmetry stand-in for the true spin state. Its largest moment is 1.6 μB there, and 0.0 in r²SCAN+rVV10.", "At the charge +2 the atoms ended as another defect than HSE06's, or didn't settle, in r²SCAN+rVV10, rev-vdW-DF2 and r²SCAN+rVV10 with spin–orbit coupling, so those values are left out.", "At the charge +1 the atoms ended as another defect than HSE06's, or didn't settle, in rev-vdW-DF2, so those values are left out.", "At the charge 0 the atoms ended as another defect than HSE06's, or didn't settle, in rev-vdW-DF2, so those values are left out.", "At the charge -2, r²SCAN+rVV10 didn't hold a further electron at the defect.", "The charge +3 wasn't tried, and may be stable too."], "host_values": {"lattice_constants_Å": {"HSE06": [3.649], "r²SCAN+rVV10": [3.633], "rev-vdW-DF2": [3.629]}, "bonds_in_HSE06_Å": {"Hf–S": [2.55]}, "band_gap_eV": {"HSE06": 2.18, "screened hybrid": 3.05, "r²SCAN+rVV10": 1.63, "rev-vdW-DF2": 1.22, "r²SCAN+rVV10 with spin–orbit coupling": 1.56, "G₀W₀ from r²SCAN, on HSE06's structure": 3.04}, "valence_band_from_the_vacuum_eV": {"HSE06": -7.06, "screened hybrid": -7.5, "r²SCAN+rVV10": -6.71, "rev-vdW-DF2": -6.52, "r²SCAN+rVV10 with spin–orbit coupling": -6.64}, "static_screening_length_in_r²SCAN+rVV10_Å": 101.8, "carriers_trapped_by_the_perfect_sheet": {"about": "In the same cells and methods, the sheet with no defect was searched for a pair of holes or of electrons that traps itself, from joined atoms and broken bonds, and in HSE06 for a single carrier, from a few distortions. A positive depth means that they are lower trapped than in the band, and a negative one that the state is metastable. No barrier to trapping was calculated, and none of this was checked against a measurement.", "states": [{"carriers": "two holes", "structure_in_HSE06": "Of the host's atoms, these have drawn together: S–S from 3.65 to 2.09 Å. Of the host's atoms, these have drawn apart: Hf–S from 2.55 to 3.66 Å (×2). The sheet bends by 0.2 Å across the cell.", "transition": "(+2/0)", "above_the_valence_band_eV": {"HSE06": -0.27, "screened hybrid": 0.06, "r²SCAN+rVV10": -0.7}}]}, "formation_energy_eV_per_formula_unit": {"HSE06": -5.32, "r²SCAN+rVV10": -5.21, "rev-vdW-DF2": -4.72}}, "formation_energy_when_neutral_eV": {"caution": "Some of these results are doubtful; see the notes after them.", "from hcp Co and α-S": {"HSE06": 4.43, "r²SCAN+rVV10": 5.09}, "on the two limits": "They are lower bounds, since a guest's own compounds with the host's elements may form first, which can raise them by several eV.", "Hf-rich, with Co from hcp Co": {"HSE06": 1.77, "r²SCAN+rVV10": 2.48}, "S-rich, with Co from hcp Co": {"HSE06": 4.43, "r²SCAN+rVV10": 5.09}, "notes_on_the_results": {"caution": ["A carrier spreads over the cell, so this value depends on the cell's size. In r²SCAN+rVV10 it moves by +0.16 eV from Γ to the zone's boundary. At the charge 0 the same atoms were 0.6 eV lower as another defect, in r²SCAN+rVV10, which isn't counted."]}}, "charge_with_the_Fermi_level_at_mid_gap": {"HSE06": "+1", "screened hybrid": "+1", "r²SCAN+rVV10": "+1"}, "charges_stable_within_the_gap": {"HSE06": [2, 1, 0], "screened hybrid": [2, 1, 0, -1]}, "charge_transition_levels": [{"transition": "(+2/+1)", "from_the_vacuum_eV": {"HSE06": -6.32, "screened hybrid": -6.37}, "above_the_valence_band_eV": {"HSE06": 0.73, "screened hybrid": 1.12}, "below_the_conduction_band_eV": {"HSE06": 1.45, "screened hybrid": 1.93}}, {"transition": "(+1/0)", "caution": "Some of these results are doubtful; see the notes after them.", "from_the_vacuum_eV": {"HSE06": -5.12, "screened hybrid": -5.09, "r²SCAN+rVV10": -5.29, "r²SCAN+rVV10 with spin–orbit coupling": -5.29}, "above_the_valence_band_eV": {"HSE06": 1.93, "screened hybrid": 2.4, "r²SCAN+rVV10": 1.41, "r²SCAN+rVV10 with spin–orbit coupling": 1.35}, "below_the_conduction_band_eV": {"HSE06": 0.25, "screened hybrid": 0.65, "r²SCAN+rVV10": 0.21, "r²SCAN+rVV10 with spin–orbit coupling": 0.21}, "notes_on_the_results": {"caution": ["A carrier spreads over the cell, so this is a shallow, band-like level whose depth is mostly set by the cell's size, above all in the screened hybrid. In r²SCAN+rVV10 it moves by +0.06 eV from Γ to the zone's boundary. At the charge 0 the same atoms were 0.6 eV lower as another defect, in r²SCAN+rVV10, which isn't counted."]}}, {"transition": "(0/-1)", "caution": "Some of these results are doubtful; see the notes after them.", "from_the_vacuum_eV": {"HSE06": -4.45, "screened hybrid": -4.8, "r²SCAN+rVV10": -5.11, "r²SCAN+rVV10 with spin–orbit coupling": -5.12}, "above_the_valence_band_eV": {"HSE06": 2.6, "screened hybrid": 2.7, "r²SCAN+rVV10": 1.6, "r²SCAN+rVV10 with spin–orbit coupling": 1.52}, "below_the_conduction_band_eV": {"HSE06": -0.42, "screened hybrid": 0.36, "r²SCAN+rVV10": 0.02, "r²SCAN+rVV10 with spin–orbit coupling": 0.04}, "notes_on_the_results": {"caution": ["A carrier spreads over the cell at one of the two charges, so this value depends on the cell's size. In r²SCAN+rVV10 it moves by -0.06 eV from Γ to the zone's boundary. At the charge 0 the same atoms were 0.6 eV lower as another defect, in r²SCAN+rVV10, which isn't counted."]}}], "agreement_of_the_methods": "HSE06 and r²SCAN+rVV10 agree on the sign of the formation energy from the elements, and span 0.66 eV, or 13% of the largest. HSE06, screened hybrid and r²SCAN+rVV10 agree on its charge at mid-gap. From the vacuum, the 2 functionals' (+2/+1) levels span 0.05 eV, or 2% of HSE06's gap. From the vacuum, the 3 functionals' (+1/0) levels span 0.20 eV, or 9% of HSE06's gap. From the vacuum, the 3 functionals' (0/-1) levels span 0.66 eV, or 30% of HSE06's gap.", "states": [{"charge": 2, "method": "HSE06", "net_spin_μB": 3, "structure": "One Co lies 0.44 Å beyond the sheet's outer plane of atoms, bridging two atoms, with 2 S at 2.33 Å and 3 Hf at 2.92 (×2) and 3.27 Å. A site of S is empty, and around it Hf–Hf is 3.90 and 4.00 (×2) Å, against 3.65 Å in the perfect sheet. The sheet bends by 0.3 Å across the cell.", "largest_moments_μB": ["Co 2.33", "Hf 0.12", "Hf 0.12", "Hf 0.07", "S 0.05", "S 0.05"], "Bader_charges_e": ["Co +0.28"], "one_electron_levels_in_the_gap_eV": {"HSE06": ["0.66: up, filled, 38% on S, 31% on Co, 31% on Hf", "1.95: down, empty, 45% on Hf, 29% on S, 27% on Co"]}, "charge_correction_eV": 1.97, "nearest_atoms": ["Co 0.70 -0.40 1.64", "S 1.07 -2.66 1.22", "S 2.84 0.40 1.22", "Hf -0.69 -1.85 -0.47", "Hf 1.26 1.52 -0.47", "Hf -2.74 1.58 -0.38", "Hf 2.99 -1.73 -0.27", "S 1.16 -0.67 -1.75", "S 1.11 3.41 1.20", "S -2.40 -2.66 1.20", "S -2.49 3.45 1.26", "S -4.24 0.43 1.26", "S -0.73 2.48 -1.62", "S -2.51 -0.61 -1.62"]}, {"charge": 1, "method": "HSE06", "net_spin_μB": 2, "structure": "One Co lies 0.26 Å outwards and 1.23 Å sideways from a site of S, with 2 S at 2.48 Å and 3 Hf at 2.73 (×2) and 3.45 Å. From it, that site's other neighbours are 1 Hf at 3.76 Å. The sheet bends by 0.3 Å across the cell.", "largest_moments_μB": ["Co 2.05"], "Bader_charges_e": ["Co -0.07"], "one_electron_levels_in_the_gap_eV": {"HSE06": ["0.73: up, filled, 35% on S, 33% on Hf, 32% on Co", "0.65: down, filled, 35% on S, 33% on Hf, 32% on Co"], "r²SCAN+rVV10 with spin–orbit coupling": ["0.01: filled", "0.17: filled", "0.44: filled", "0.50: filled"]}, "charge_correction_eV": 0.51, "nearest_atoms": ["Co 0.53 -0.31 1.40", "S 1.20 -2.68 1.15", "S 2.92 0.30 1.15", "Hf -2.40 1.39 -0.23", "Hf -0.55 -1.84 -0.59", "Hf 1.32 1.39 -0.58", "S 1.36 -0.78 -1.90", "Hf 3.12 -1.80 -0.32", "S 1.27 3.30 1.13", "S -2.22 -2.75 1.13", "S -2.27 3.37 1.30", "S -4.06 0.28 1.30", "S -0.62 2.45 -1.71", "S -2.43 -0.69 -1.71"]}, {"charge": 0, "method": "HSE06", "net_spin_μB": 1, "structure": "One Co lies 0.25 Å outwards and 1.20 Å sideways from a site of S, with 2 S at 2.50 Å and 3 Hf at 2.72 (×2) and 3.47 Å. From it, that site's other neighbours are 1 Hf at 3.71 Å. The sheet bends by 0.3 Å across the cell.", "largest_moments_μB": ["Co 2.05", "Hf -0.07", "Hf -0.07"], "Bader_charges_e": ["Co -0.10"], "electrons_spread_over_the_cell": 1, "one_electron_levels_in_the_gap_eV": {"HSE06": ["0.67: up, filled, 35% on S, 33% on Hf, 32% on Co", "0.59: down, filled, 36% on S, 32% on Co, 32% on Hf"], "r²SCAN+rVV10 with spin–orbit coupling": ["0.14: filled", "0.41: filled", "0.48: filled"]}, "nearest_atoms": ["Co -0.52 -0.30 1.41", "S -2.93 0.29 1.16", "S -1.21 -2.69 1.16", "Hf 2.37 1.37 -0.20", "Hf 0.54 -1.85 -0.57", "Hf -1.33 1.39 -0.57", "S -1.37 -0.79 -1.89", "Hf -3.13 -1.81 -0.31", "S -1.28 3.30 1.15", "S 2.21 -2.76 1.15", "S 2.26 3.37 1.32", "S 4.05 0.27 1.32", "S 2.43 -0.70 -1.70", "S 0.61 2.45 -1.70"], "next_states_found": [{"higher_by_eV": {"HSE06": 0.01}, "net_spin_μB": 3, "structure": "One Co lies 0.26 Å outwards and 1.23 Å sideways from a site of S, with 2 S at 2.48 Å and 3 Hf at 2.73 (×2) and 3.44 Å. From it, that site's other neighbours are 1 Hf at 3.74 Å. The sheet bends by 0.3 Å across the cell."}, {"higher_by_eV": {"HSE06": 0.14}, "net_spin_μB": 1, "structure": "One Co lies 0.31 Å outwards and 0.07 Å sideways from a site of S, with 3 Hf at 2.84 (×2) and 2.89 Å. The sheet bends by 0.2 Å across the cell. Its moments are opposed (a broken-symmetry state), so this isn't a true gap between multiplets."}]}, {"charge": -1, "method": "HSE06", "net_spin_μB": 0, "structure": "One Co lies 0.11 Å outwards from a site of S, with 3 Hf at 2.54 Å.", "largest_moments_μB": ["Co 1.60", "Hf -0.36", "Hf -0.35", "Hf -0.35", "S -0.05", "S -0.05", "S -0.05"], "Bader_charges_e": ["Co -0.68"], "one_electron_levels_in_the_gap_eV": {"HSE06": ["0.06: up, filled, 46% on S, 32% on Co, 22% on Hf", "0.88: down, filled, 51% on Co, 27% on Hf, 22% on S", "0.96 (×2): down, filled, 42% on Co, 33% on Hf, 24% on S"], "r²SCAN+rVV10 with spin–orbit coupling": ["0.06 (×4): filled", "0.19 (×2): filled", "0.28 (×2): filled"]}, "charge_correction_eV": 0.43, "nearest_atoms": ["Co 0.00 0.00 1.42", "Hf 0.00 -1.97 -0.18", "Hf -1.71 0.99 -0.18", "Hf 1.71 0.99 -0.18", "S 1.79 -3.09 1.34", "S 1.79 3.10 1.33", "S -1.79 -3.09 1.34", "S -1.79 3.10 1.33", "S 3.58 0.00 1.33", "S -3.58 0.00 1.33", "S 1.88 -1.09 -1.65", "S -1.88 -1.09 -1.65", "S 0.00 2.18 -1.65"]}], "lowest_neutral_shapes_of_the_search": [{"method": "r²SCAN+rVV10, roughly, in the small cell", "above_the_lowest_eV": 0.0, "net_spin_μB": 1, "structure": "One Co lies 0.16 Å outwards from a site of S, with 3 Hf at 2.63 (×2) and 2.72 Å."}, {"method": "r²SCAN+rVV10, roughly, in the small cell", "above_the_lowest_eV": 0.01, "net_spin_μB": 1, "structure": "One Co lies 0.19 Å beyond the sheet's outer plane of atoms, with 2 S at 2.35 and 2.38 Å and 3 Hf at 2.66 (×2) and 3.17 Å. A site of S is empty, and around it Hf–Hf is 3.71, 3.73 and 3.75 Å, against 3.63 Å in the perfect sheet."}], "the_same_neutral_atoms_as_another_defect": {"lower_by_eV": {"HSE06": -0.1, "r²SCAN+rVV10": 0.59}, "method": "HSE06", "net_spin_μB": 1, "structure": "One Co lies 0.01 Å beyond the sheet's outer plane of atoms, in line with a site of S on the sheet's far side along the normal, with 3 S at 2.18 Å and 3 Hf at 2.64 Å. A site of S is empty, and around it Hf–Hf is 4.00 Å, against 3.65 Å in the perfect sheet. The sheet bends by 0.2 Å across the cell."}, "run_times": ["r²SCAN+rVV10 single point in our DFT code (36 atoms): 14 s on 4 vCPUs (AMD EPYC).", "r²SCAN+rVV10 rough relaxations of the search, up to eight in turn, in our DFT code, 20 runs (36 atoms): 56 to 2,128 s each on 4 vCPUs (AMD EPYC 9755).", "relaxations with a learned potential, and not DFT (36 atoms): 5 s on one shared H100.", "r²SCAN+rVV10 single point in our DFT code, 6 runs (108 atoms): 45 to 388 s each on 16 vCPUs (AMD EPYC, AMD EPYC 9755).", "r²SCAN+rVV10 relaxation in our DFT code, 14 runs (108 atoms): 154 to 1,450 s each on 16 vCPUs (AMD EPYC 9755, Intel Xeon 6975P-C).", "HSE06 single point in our DFT code (108 atoms): 17 s on one H200.", "HSE06 relaxation in our DFT code, 16 runs (108 atoms): 17 to 74 s each on one H100.", "r²SCAN+rVV10 search for a lower electronic state in our DFT code, 6 runs (108 atoms): 767 to 2,754 s each on 16 vCPUs (AMD EPYC 9755).", "HSE06 search for a lower electronic state in our DFT code, 5 runs (108 atoms): 57 to 145 s each on one H100.", "screened hybrid single point in our DFT code (108 atoms): 819 s on 16 vCPUs (AMD EPYC).", "screened hybrid single point with a search for a lower electronic state in our DFT code, 4 runs (108 atoms): 189 to 251 s each on one H100.", "rev-vdW-DF2 single point in our DFT code (108 atoms): 30 s on 16 vCPUs (AMD EPYC).", "rev-vdW-DF2 relaxation with a search for a lower electronic state in our DFT code, 4 runs (108 atoms): 144 to 835 s each on 16 vCPUs (AMD EPYC 9755, Intel Xeon 6975P-C).", "r²SCAN+rVV10 spin–orbit single point in our DFT code (108 atoms): 107 s on 32 vCPUs (AMD EPYC).", "r²SCAN+rVV10 spin–orbit single point with a search for a lower electronic state in our DFT code, 4 runs (108 atoms): 30 to 94 s each on one H100."]}